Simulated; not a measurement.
{"formula": "C14H14Cl2N4Zn", "space_group": "P2_1", "property": "point defect", "of": {"defect": "S on Cl's site", "site": ["Cl", "2a", 0.3943, 0.0206, 0.1349]}, "method": {"name": "r²SCAN+rVV10 supercell at one k-point, searched from several starting structures in PBEsol, corrected for its size, and set against HSE06's band edges", "program": "VASP 6.6.1, with our DFT code for the band edges and the permittivity, and pydefect 0.10.1 for the correction", "known_error": "Twenty-four acceptors' levels were 0.26 eV from measured ones on average, and mostly too deep; formation energies were 0.5 eV off for Schottky and Frenkel pairs, nearly all in halides, and a like calculation of neutral oxygen vacancies was 0.8 eV off."}, "notes": ["Charges from +1 to −1 were calculated, in a supercell of 140 atoms whose images lie 11.0 Å apart. There, at one mean-value k-point, away from Γ, VASP relaxed eleven defect structures with PBEsol, and then, with r²SCAN+rVV10, the best at each charge that the defect held. A relaxation stops, often at its first step in the second functional, once it is predicted to gain under 4 meV more in the first or 8 meV in the second, and that gain is counted. One that runs out of steps may have up to 50 meV left. The size correction (after Kumagai and Oba) uses a static permittivity of 3.5 to 4.1 by axis. Of two sites it is on the one that is lowest at a charge of −1, by 0.24 eV in PBEsol. Its other charges were started only there, and on another site its levels may differ.", "Only the nearest neighbours are listed, so longer bonds may be left out.", "The remaining notes are on the crystal's structure and ground state.", "The gap in r²SCAN+rVV10 is typically 20 to 30% too narrow, by our tests."], "caution": "Some of these results are doubtful; see the notes after them.", "structure": {"cell": {"a": 7.494, "b": 10.89, "c": 8.915, "beta": 96.53}, "sites": [["Zn", "2a", 0.1918, -0.0004, 0.2996], ["C", "2a", 0.0547, 0.279, 0.7532], ["C", "2a", 0.1445, 0.4775, 0.231], ["C", "2a", 0.1459, 0.5524, 0.9638], ["C", "2a", 0.1966, 0.489, 0.3849], ["C", "2a", 0.1981, 0.2351, 0.8521], ["C", "2a", 0.2101, 0.5586, 0.1296], ["C", "2a", 0.2469, 0.3323, 0.9476], ["C", "2a", 0.2565, 0.9563, 0.6284], ["C", "2a", 0.3122, 0.5824, 0.439], ["C", "2a", 0.3273, 0.6519, 0.1844], ["C", "2a", 0.3567, 0.8917, 0.7437], ["C", "2a", 0.3773, 0.6649, 0.3389], ["C", "2a", 0.4642, 0.814, 0.6701], ["C", "2a", 0.4993, 0.7681, 0.3993], ["N", "2a", 0.0173, 0.3952, 0.7871], ["N", "2a", 0.1361, 0.4266, 0.9069], ["N", "2a", 0.2977, 0.9198, 0.4933], ["N", "2a", 0.4265, 0.8333, 0.521], ["H", "2a", 0.0234, 0.7336, 0.3399], ["H", "2a", 0.0103, 0.5907, 0.9422], ["H", "2a", 0.0536, 0.404, 0.1908], ["H", "2a", 0.1459, 0.4246, 0.4624], ["H", "2a", 0.1576, 0.0275, 0.6334], ["H", "2a", 0.2329, 0.6058, 0.898], ["H", "2a", 0.2588, 0.1453, 0.8568], ["H", "2a", 0.3498, 0.5916, 0.5597], ["H", "2a", 0.353, 0.9025, 0.8636], ["H", "2a", 0.3508, 0.3415, 0.0406], ["H", "2a", 0.3772, 0.7167, 0.1064], ["H", "2a", 0.3694, 0.2335, 0.5529], ["H", "2a", 0.4352, 0.2473, 0.2887], ["H", "2a", 0.4805, 0.3343, 0.689], ["Cl", "2a", 0.0778, 0.1775, 0.3696], ["Cl", "2a", 0.3943, 0.0206, 0.1349]], "relaxed_in": "r²SCAN+rVV10", "starting_structure": "a measured one from the Crystallography Open Database"}, "values": {"stable_charges": null, "transition_levels": null, "formation_energy_with_fermi_level_at_valence_band_top_eV": null, "formation_energy_with_fermi_level_in_mid_gap_eV": null}, "ground_state": {"method": "r²SCAN+rVV10", "program": "our DFT code", "energy_above_hull_meV_per_atom": 222, "magnetic_order": "none"}, "notes_on_the_results": {"notes": ["The band edges are HSE06's, by our DFT code, 5.3 eV apart. Aligned by the mean electrostatic potential, HSE06's valence-band top lies 0.41 eV below r²SCAN+rVV10's, and its conduction-band bottom 0.42 eV above r²SCAN+rVV10's, whose gap is 4.45 eV with the supercell's settings. Unless it is said below, a deep level stays put while those edges move, so its depth changes by that edge's shift.", "The defect's levels aren't settled, since at a charge of −1 a run didn't finish or didn't settle.", "The study goes on without counting those runs of the defect, so none of the numbers below is settled. As the Fermi level rises through the gap, the defect's charge goes from +1 to 0, then −1. (+1/0) lies 2.00 eV above the valence-band top and 3.28 eV below the conduction-band bottom. (0/−1) lies 2.75 eV above the valence-band top and 2.53 eV below the conduction-band bottom.", "At a charge of −1, it has 1 Zn at 2.17 Å and 4 H at 2.58 to 2.63 Å, where Cl had 1 Zn at 2.24 Å and 2 H at 2.67 to 2.73 Å. At a charge of 0, with one unpaired electron and 88% of the atoms' spin on one S, it has 1 Zn at 2.26 Å and 2 H at 2.65 to 2.71 Å, where Cl had 1 Zn at 2.24 Å and 2 H at 2.67 to 2.73 Å. At a charge of +1, it has 1 H at 1.35 Å, where Cl had 1 Zn at 2.24 Å and 2 H at 2.67 to 2.73 Å (of which 1 Zn is now 2.49 Å away and 1 H is now 3.33 Å away), and lies 1.4 Å off the site, and one H atom has moved 1.8 Å off its site.", "Formation energy, not settled: 1.82 eV with the Fermi level in mid-gap (−0.18 eV at the valence-band top and −0.71 eV at the conduction-band bottom), with chemical potentials, counted from the elements at 0 K, of −1.29 eV for S and −2.42 eV for Cl, in equilibrium with elemental C, solid CH₄ from the Materials Project, solid NH₄Cl from the Materials Project, solid Zn₂(NH₃)₂(NH₂)₃Cl from OQMD, solid ZnS from the Materials Project and solid Zn(NH₃)₂Cl₂ (structure by analogy). By these energies the crystal can't form from Cl₂, H₂ and N₂ at 1000 K and 1 bar (−1.20 eV for Cl, −0.71 eV for H and −1.03 eV for N), so, of the growths that its competing phases allow, the one that needs the least of those gases is taken, whether or not it is the best. Where the energy is below zero, the defect would form until it had moved the Fermi level. These energies put the crystal 222 meV per atom above its competing phases of other formulas, so it is taken as level with them, which narrows the chemical potentials' range or fixes them.", "At a charge of −1 the defect can capture a hole from the valence-band top, which frees 2.75 eV. Its luminescence isn't settled, since its levels aren't, so these numbers are only for information. The atoms then move, by 2.8 amu^½ Å in mass-weighted distance, and give 0.42 eV to phonons, so the emission peaks at 2.33 eV. Of that relaxation, 0.14 eV is the correction for the cell's size, mostly for the ions' polarisation beyond it. The motion and its forces are only those within the cell. By the forces that set off that motion, the phonons' mean energy is 81 meV, and so the Huang–Rhys factor is 5.2. That makes the band 0.43 eV wide at half its height in the cold, and 0.45 eV at 300 K. The two states' parabolas cross 3.2 eV up, which is the classical barrier to capture without light. Any error in HSE06's gap passes into these energies.", "At a charge of −1 at least one starting structure didn't settle, or rearranged the whole cell, and is left out."]}, "run_times": {"this_property": ["Our DFT code, r²SCAN single point, 2 runs (70 atoms): 16 s (16 k-points) and 32 s (60 k-points) on 16 vCPUs (AMD EPYC).", "Our DFT code, r²SCAN single point with band energies, 3 runs (70 atoms, 16 k-points): from 22 s (bands at 17 k-points) to 91 s (bands at 68 k-points) on 16 vCPUs (AMD EPYC), summing to 2.5 min.", "Our DFT code, HSE06 single point with band energies (70 atoms, 8 k-points, bands at 2 k-points): 3.0 min on 32 vCPUs (Intel Xeon).", "Our DFT code, r²SCAN single point with band energies (70 atoms, 36 k-points, bands at 4 k-points): 28 s on 16 vCPUs (Intel Xeon).", "Our DFT code, r²SCAN DFPT Γ-point phonons, permittivity and Born charges with their ground state (70 atoms, 16 k-points, further k-points of its own for the field's response): 6.4 min on 16 vCPUs (Intel Xeon).", "pydefect, finite-size charge corrections, 13 runs: 2 to 4 s each on 4 vCPUs, summing to 35 s.", "Its runs, timed or not, include those on the perfect crystal, and any on an element, but not those behind its hull of competing phases."]}}